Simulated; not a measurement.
{"formula": "YZrSi2", "space_group": "Amm2", "property": "optical response and colour of a metal", "method": {"name": "r²SCAN", "program": "dft", "known_error": "In our tests on 21 metals, its reflectance near 633 nm missed the measured one by 4 percentage points in the median, but by 19 to 28 in copper, TiN and AuAl₂, and in an earlier test by 38 in VN."}, "notes": ["The spectrum is that of independent particles, without local fields or spin–orbit coupling. The free electrons' damping isn't calculated, but taken as 0.1 eV. The transitions between bands are smeared by 0.1 eV, and their lifetimes, which would smooth peaks and dips, are left out.", "A reflectance is a flat surface's at normal incidence, and the colour is that of its mirror reflection in daylight. They and ε are means over polarisations. The film is free-standing and has that mean ε, and the sunlight is AM1.5G. The sphere is far smaller than the wavelength, and a value for a range is a mean over photon energy. The dip is the lowest clear local minimum from 390 to 750 nm, and its place is only rough.", "The lowest plasmon is taken as the first energy at which ε₁ rises through zero with an ε₂ under 2, or under 5 if that zero is sharp. The strongest peak of energy loss can lie far higher. Over 8 eV ε₁ often grazes zero, so the plasmon can be many eV wide, and another zero could have counted. Its energy hasn't been tested against measurement."], "values": {"unscreened_plasma_energy_of_free_electrons_eV": 3.27, "least_unscreened_plasma_energy_over_polarisations_eV": 2.35, "polarisation_of_plasmon_and_onset": "along a", "lowest_plasmon_eV": 16.48, "interband_onset_eV": null, "reflectance_percent": {"450 nm": 45, "550 nm": 43, "633 nm": 45, "650 nm": 45}, "permittivity_at_633_nm": {"ε1": 6.4, "ε2": 16}, "dip_in_reflectance": {"wavelength_nm": 560, "reflectance_percent": 43}, "interband_ε2": {"0.5 eV": 32, "0.75 eV": 28, "1 eV": 20, "1.25 eV": 21, "1.5 eV": 18, "2 eV": 16, "3 eV": 15, "5 eV": 11}, "colour_CIELAB": {"L*": 72, "a*": 1, "b*": -2, "C*": 2}, "sunlight_absorbed_by_an_opaque_piece_percent": 50, "daylight_through_a_10_nm_film_percent": 28, "width_of_hyperbolic_range_eV": 0.0, "absorption_of_a_small_sphere_in_water_um2_per_um3": {"400 to 700 nm": 13, "700 to 1350 nm": 6.2}, "mean_interband_ε2_from_800_to_2500_nm": 23}, "structure": {"cell": {"a": 3.807, "b": 3.994, "c": 10.281}, "sites": [["Y", "2a", 0, 0, 0], ["Zr", "2b", 0.5, 0, 0.2828], ["Si", "2a", 0, 0, 0.7243], ["Si", "2b", 0.5, 0, 0.5699]], "relaxed_in": "r²SCAN", "starting_structure": "a calculated one from the Open Quantum Materials Database"}, "ground_state": {"method": "r²SCAN", "program": "dft", "energy_above_hull_meV_per_atom": 67, "magnetic_order": "none"}, "notes_on_the_results": {"notes": ["The free electrons' plasma energy is 3.27 eV (4.4 along a, 2.3 along b and 2.6 along c). The plasmon is given for light polarised along a, where the crystal conducts best. That polarisation's ε₁ first rises through zero at 1.63 eV, but with an ε₂ of 11 that is too damped to count as a plasmon. The lowest zero that is sharp, or has little loss, is the plasmon at 16.48 eV.", "For light polarised along a, the ε₂ of the transitions between bands is already over 1 at 0.3 eV, the lowest energy that is looked at, so no onset is given. A clear window, in which it stays under 1 just above the plasmon, is looked for only where the plasmon lies under 5 eV.", "At 633 nm, depending on the polarisation, it reflects 40% along a, 48% along b and 48% along c, a contrast of 9 points by the unrounded values.", "The absorption of a small sphere of it in water has no strong, clear peak between 0.5 and 5 eV, but rises to 45 μm² per μm³ by 5 eV. The sphere's plasmon needs ε₁ near −3.5 and a small ε₂.", "From 3.47 eV to 5.85 eV, ε₁ is negative for one polarisation and positive for another, and that is the widest of several such stretches. But to count as hyperbolic it has to be larger in size than ε₂ in both, and no such range is 0.05 eV wide. Within that stretch it comes nearest at 5.44 eV, where ε is −2.2 + 9.0i along a, −0.08 + 9.3i along b and 1.4 + 11i along c."]}, "run_times": {"this_property": ["r²SCAN single point with independent-particle optics (4 atoms, 864 k-points, 432-point k-mesh for the optics, 50 bands, k·p interpolation between the k-points): 35 s on 4 vCPUs (AMD EPYC)."]}}